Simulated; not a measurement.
{"formula": "Mg2Ir5GaSi2", "space_group": "P4/mbm", "property": "Bader charges", "method": {"name": "r²SCAN, with Bader's analysis of the density", "program": "our DFT code", "known_error": "In our tests on over 100 crystals, our DFT code's and VASP's mean charges of an element differed by 0.01 e in the median, and by about 0.3 e at most, in perchlorates, where our DFT code's match a calculation with all the electrons."}, "notes": ["Sites are numbered by element in the order of the structure's list, and are given only where an element's atoms differ by 0.05 e or more.", "A Bader charge is not an oxidation state: in a salt it's usually smaller, and in an alloy it also counts how the atoms share the space.", "Our own script averages the atoms' charges, and gives any maximum of the density on a bond between two like atoms of a non-metal or metalloid to those atoms.", "Electrons between the atoms, as in an electride, count as an atom's unless the density has a maximum there.", "The values leave out spin–orbit coupling."], "values": {"mean_charges_e": {"Mg": 1.67, "Ir": -1.41, "Ga": 0.68, "Si": 1.52}, "charges_of_unlike_sites_e": {"Ir1": -1.66, "Ir2": -1.35}, "mean_basin_volumes_Å3": {"Mg": 5.4, "Ir": 22.0, "Ga": 11.3, "Si": 7.8}}, "structure": {"cell": {"a": 9.436, "c": 3.314}, "sites": [["Mg", "4g", 0.1711, 0.6711, 0], ["Ir", "2c", 0, 0.5, 0.5], ["Ir", "8j", 0.0727, 0.2038, 0.5], ["Ga", "2a", 0, 0, 0], ["Si", "4g", 0.3701, 0.8701, 0]], "relaxed_in": "r²SCAN", "starting_structure": "a calculated one from the Alexandria database"}, "ground_state": {"method": "r²SCAN", "program": "our DFT code", "energy_above_hull_meV_per_atom": 38, "magnetic_order": "none"}, "run_times": {"this_property": ["Our DFT code, r²SCAN single point with Bader charges (20 atoms, 288 k-points): 55 s on 16 vCPUs (Intel Xeon)."]}}